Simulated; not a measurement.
{"defect": "a dangling bond on Si, backed by three N", "passivant": "As in place of the Si", "place": "6.8 Å into the amorphous Si₃N₄ from interface 1, Si₃N₄ under SiO₂", "stack": "SiO₂ on Si₃N₄", "series": ["one dangling bond's passivants (at H91, a dangling bond on Si, backed by three N) in a stack of SiO₂ on Si₃N₄, by the passivant", "As in place of the Si on the dangling bonds in a stack of SiO₂ on Si₃N₄"], "model": "The clean cell has 264 atoms and is 11.3 × 11.3 Å in the plane. It repeats 14 Å of amorphous Si₃N₄ and 12 Å of amorphous SiO₂, with no vacuum. The two glasses are one small, fully bonded network, of about 2.8 g/cm³ in the nitride and 2.3 in the oxide. 7% of the nitride's atoms are H, which its band edges and permittivity leave out. The cell is one of 48 networks that were annealed by switching bonds under a model of springs, with 11 H atoms on chosen sorts of site. The learned potential PET-MAD relaxed the lowest, and r²SCAN chose among eight for a low energy, a clean gap and a usual density. The cell was aged until 47 anneals and pushes with PET-MAD proposed nothing that r²SCAN put 0.01 eV lower. r²SCAN then relaxed its atoms and its period. A real interface has many local structures, and this is only one.", "method": "Plane-wave PAW DFT in our DFT code, with waves that fade out about a cutoff of 510 eV and end at 561, the one k-point (¼, ¼, ¼) and 0.01 eV of Gaussian smearing. The meta-GGA r²SCAN and the screened hybrid HSE06 each relaxed all the atoms, at a fixed lattice. The learned potential PET-MAD, which knows no charge, relaxed 12 starts of the bare defect and 14 with the passivant, and proposed their forms. Rough neutral single points, and then the relaxed states' orbitals, suggested which charges could be stable with the Fermi level between about -0.3 and 4.7 eV on HSE06's scale below. No charge past ±4 was tried, nor past ±2 in a cell that differs from the clean one only by an O atom or an added H. r²SCAN relaxed the likeliest forms, and any that were built by rule, with the charge +1, 0 or −1 when bare and +2, +1, 0, −1 or −2 with the passivant. HSE06 relaxed the lowest of them, and further starts. Each charge's lowest state was then solved again with a free spin and a search for lower electronic states. A charge counts only if it stays at the defect, and its periodic images are removed by this study's own solution of Komsa and Pasquarello's model for layered dielectrics. The single points are only of the charges that HSE06 holds. So small a cell can't show a shallow level. A layer's band edges are calculated apart, in the same functional on a k-mesh, and lined up by the potential at its inner atoms. They are the bulk material's, and lack a thin layer's confinement, though a monolayer's are those of the lone sheet. A crystal's have r²SCAN's shift from spin–orbit coupling, which nothing else has, and a glass's lie in the tails of its bands. No energy has vibrations or temperature.", "known_errors": "Against 10 measured activation energies of H₂'s reaction with dangling bonds and of the H's loss, with zero-point terms, HSE06 was 0.35 eV off on average (16% of their size). That missed our marks, but beat predicting no change between like cases. The others' mean misses were: HISS 0.36 eV (17%), r²SCAN 0.39 eV (18%). At the Si and Ge of a channel, its barriers counted from H₂ in the gas were on average 0.33 eV too low (21%), and its energies to free an H atom 0.48 eV too high (18%). Some of the measured barriers count from H₂ dissolved in the oxide, which could move that first error by 0.1 eV (6%) either way. Those are all in Si, SiGe, SiC or SiO₂, and no other material's, passivant's or step's energy was checked. r²SCAN's anharmonic X–H stretches were on average 2.6% from 12 measured ones, some of them on free surfaces. That failed our check, as it did no better between like cases than predicting no change. Against 10 measured levels of dangling bonds at Si and SiC under SiO₂, HSE06 was 0.58 eV off on average (28% of the gap). That failed our check, as it did no better between like cases than predicting no change. On Si its +1/0 levels were on average 0.31 eV too low (28%), and its 0/−1 levels 0.13 eV too high (12%). On SiC those of a C adatom over a second-layer C, which may not be the measured centre, were 2.01 eV too high (62%). Against 46 measured levels of main-group defects in bulk crystals, placed in the middle of such stacks' channels, HSE06 gave a value for 43, and was 0.13 eV off on average (7% of the gap). That missed our marks, but beat predicting no change between like cases. Against 24 measured levels of transition metals placed likewise, HSE06 was 0.18 eV off on average (13% of the gap). That passed our check. Against 9 measured levels in insulators, which are less surely assigned, HSE06 gave a value for 7, and was 0.54 eV off on average (8% of the insulator's calculated gap), mostly too low. That missed our marks, but beat predicting no change between like cases. Against 36 measured valence offsets at insulators, HSE06 was 0.73 eV off on average (36% of their size), mostly too low. That missed our marks, but beat predicting no change between like cases. HSE06's isotropic hyperfine couplings were a median of 22% from 9 measured ones. That missed our marks, but beat predicting no change between like cases. This stack's HSE06 barrier for holes from amorphous Si₃N₄ into amorphous SiO₂, as a mean over its interfaces, is 0.28 eV (11%) under one laboratory's measurement. At the nitride's K centre (a dangling bond on Si with three N behind it), HSE06 had the neutral's spin on that Si, as measured, at 6 of 6 sites, and the measured negative U at 2 of 6 sites (with no value at 1). The mean of its two levels was 1.22 eV too low (27% of the gap). This is no independent check. A 4×4 k-mesh moved r²SCAN's formation energies of seven defects by up to 0.03 eV (about 1%) in a stack on Si that is 12 Å wide, and a Si vacancy's by 0.18 eV (about 5%) in one of 11 Å. The search for forms had one round unless the method says two, and it can miss a lower one, above all in a glass. After one round, a harder search put some charge over 0.1 eV lower in r²SCAN in 18 of 70 random defects, by 0.55 eV on average (19% of those formation energies) and up to 1.3. After two, a third round did so in 8 of 50 others, by 0.47 eV on average (23% of those formation energies) and up to 1.0. A state with fewer than two unpaired electrons had our DFT code's light search for lower electronic states, and its standard one lowered none of 180 such states. In 139 defects, VASP's r²SCAN levels on the same structures differed by 0.02 eV on average (0.8% of the first layer's HSE06 gap). In 73 cases drawn at random, a wider search from another seed found a passivated form over 0.1 eV lower in r²SCAN for 21, by up to 3.44 eV (74% of its binding energy). In 69 cases, VASP's r²SCAN binding energy on the same structures differed by 0.03 eV on average (0.5%).", "notes": ["Bare: In r²SCAN charge 0 lies 0.72 eV lower, by its relaxation alone, once the defect has moved to a site nearby, which isn't counted here.", "Bare: A level within about 1 eV of an edge of amorphous Si₃N₄ may be that of a carrier which the glass traps by itself, beside the defect.", "With the passivant: A level within about 1 eV of an edge of amorphous Si₃N₄ may be that of a carrier which the glass traps by itself, beside the defect."], "conventions": "Edges, levels and orbitals count from each functional's own valence edge of amorphous Si₃N₄, where that layer comes nearest to the bare defect. A built-in field makes that edge vary with depth, which moves any energy that changes the charge. A binding energy is what it takes to remove the passivant, and a reaction energy is negative where passivation gives energy off. A solid element has its r²SCAN structure, with rVV10 for As, a dense k-mesh, and no spin unless it's Cr, Mn, Fe, Co or Ni. An energy at an edge or at mid-gap has the Fermi level there in amorphous Si₃N₄, and each defect in its lowest held charge. Atoms keep their numbers in the clean stack, added ones follow those, and z runs across the layers. Each near atom is at its periodic image nearest the defect, so a bond may cross the cell's edge. An IAO charge is an atom's charge in our DFT code's intrinsic atomic orbitals.", "band_edges_eV": {"HSE06": {"amorphous Si₃N₄": {"valence": 0.0, "conduction": 4.44}, "amorphous SiO₂": {"valence": -2.41, "conduction": 5.06}}, "HISS": {"amorphous Si₃N₄": {"valence": 0.0, "conduction": 5.27}, "amorphous SiO₂": {"valence": -2.63, "conduction": 5.91}}, "TASK": {"amorphous Si₃N₄": {"valence": 0.0, "conduction": 4.51}, "amorphous SiO₂": {"valence": -2.34, "conduction": 6.15}}, "r²SCAN": {"amorphous Si₃N₄": {"valence": 0.0, "conduction": 3.55}, "amorphous SiO₂": {"valence": -2.18, "conduction": 4.18}}}, "reaction_energy_at_mid-gap_eV": {"exchanging atoms with grey As and Si": {"HSE06": 2.77, "HISS": 3.0, "r²SCAN": 2.58}}, "effect on the gap of amorphous Si₃N₄": {"bare, it has a deep level in the gap; with the passivant, it has a deep level in the gap": ["HSE06", "HISS", "TASK", "r²SCAN"]}, "lowest_held_charges_as_the_Fermi_level_rises_through_that_gap": {"bare": {"HSE06": ["+1", "−1"], "HISS": ["+1", "−1"], "TASK": ["+1", "−1"], "r²SCAN": ["+1", "−1"]}, "passivated": {"HSE06": ["+2", "0", "−2"], "HISS": ["+2", "0", "−2"], "TASK": ["0", "−1", "−2"], "r²SCAN": ["0", "−1", "−2"]}}, "charge_transition_levels_eV": {"bare": {"+1/0, which are never the lowest together in HSE06": {"HSE06": 3.66, "HISS": 4.18, "TASK": 3.28, "r²SCAN": 2.92}, "+1/−1": {"HSE06": 3.46, "HISS": 4.06, "TASK": 3.2, "r²SCAN": 2.8}, "0/−1, which are never the lowest together in HSE06": {"HSE06": 3.26, "HISS": 3.93, "TASK": 3.13, "r²SCAN": 2.69}}, "passivated": {"+2/+1, which are never the lowest together in HSE06": {"HSE06": 0.87, "HISS": 1.39, "TASK": 0.21, "r²SCAN": -0.02}, "+2/0": {"HSE06": 0.51, "HISS": 0.97, "TASK": -0.05, "r²SCAN": -0.17}, "+1/0, which are never the lowest together in HSE06": {"HSE06": 0.16, "HISS": 0.55, "TASK": -0.3, "r²SCAN": -0.33}, "0/−1, which are never the lowest together in HSE06": {"HSE06": 3.17, "HISS": 3.74, "TASK": 2.58, "r²SCAN": 2.4}, "0/−2": {"HSE06": 3.14, "HISS": 3.72, "TASK": 2.62, "r²SCAN": 2.46}, "−1/−2, which are never the lowest together in HSE06": {"HSE06": 3.12, "HISS": 3.71, "TASK": 2.66, "r²SCAN": 2.52}}}, "agreement_of_the_functionals": {"all_give_the_reaction_with_the_elements_one_sign": true}, "bare_at_mid-gap_in_HSE06": [{"charge": "+1", "net_spin_moment_mu_B": 0, "atoms": [{"atom": "Si90", "bonds_angstrom": {"N16": 1.683, "N52": 1.692, "N7": 1.714, "N39": 1.821}, "bond_angles_degrees": [91.0, 99.0, 112.9, 113.4, 118.3, 118.5], "iao_charge": 1.48, "iao_charge_in_the_clean_stack": 1.25}], "new_bonds_angstrom": {"N39–Si90": 1.82}, "largest_move_of_a_host_atom_angstrom": {"within 5 Å": 1.02, "beyond": 0.1}, "included_correction_for_periodic_images_eV": 0.12}], "passivated_in_HSE06": [{"charge": "+2", "net_spin_moment_mu_B": 0, "atoms": [{"atom": "As265", "bonds_angstrom": {"N16": 1.732, "N52": 1.735, "N7": 1.763, "N39": 1.869}, "bond_angles_degrees": [88.7, 98.2, 112.8, 113.6, 118.9, 120.1], "iao_charge": 1.69}], "new_bonds_angstrom": {"N7–As265": 1.76, "N16–As265": 1.73, "N39–As265": 1.87, "N52–As265": 1.74}, "largest_move_of_a_host_atom_angstrom": {"within 5 Å": 0.29, "beyond": 0.12}, "localised_orbitals": [{"eV": 3.17, "spin": "both", "filling": 0.0, "share_on_the_near_atoms": 0.56, "largest_shares": {"As265": 0.12, "N52": 0.09, "Si96": 0.08, "N16": 0.06}}], "included_correction_for_periodic_images_eV": 0.46}, {"charge": "+1", "net_spin_moment_mu_B": 1, "atoms": [{"atom": "As265", "bonds_angstrom": {"N16": 1.793, "N52": 1.801, "N7": 1.828}, "bond_angles_degrees": [103.3, 104.7, 111.8], "iao_charge": 1.27}], "new_bonds_angstrom": {"N7–As265": 1.83, "N16–As265": 1.79, "N52–As265": 1.8}, "largest_move_of_a_host_atom_angstrom": {"within 5 Å": 0.1, "beyond": 0.08}, "hirshfeld_spins": {"As265": 0.37, "N52": 0.15, "N16": 0.11, "N65": 0.08}, "hyperfine_couplings_MHz": [{"atom": "As265", "isotope": "As-75", "isotropic": 2262.7, "principal_values": [2133.3, 2138.6, 2516.1]}, {"atom": "N52", "isotope": "N-14", "isotropic": 14.4, "principal_values": [4.2, 4.9, 34.2]}, {"atom": "N7", "isotope": "N-14", "isotropic": 21.9, "principal_values": [17.4, 17.7, 30.8]}, {"atom": "N16", "isotope": "N-14", "isotropic": 8.5, "principal_values": [0.8, 1.3, 23.3]}], "localised_orbitals": [{"eV": 0.62, "spin": "down", "filling": 0.0, "share_on_the_near_atoms": 0.88, "largest_shares": {"As265": 0.36, "N52": 0.15, "N16": 0.11, "N7": 0.08}}], "included_correction_for_periodic_images_eV": 0.11}, {"charge": "0", "net_spin_moment_mu_B": 0, "atoms": [{"atom": "As265", "bonds_angstrom": {"N16": 1.874, "N52": 1.884, "N7": 1.938}, "bond_angles_degrees": [95.0, 97.1, 105.4], "iao_charge": 0.99}], "new_bonds_angstrom": {"N7–As265": 1.94, "N16–As265": 1.87, "N52–As265": 1.88}, "largest_move_of_a_host_atom_angstrom": {"within 5 Å": 0.05, "beyond": 0.03}, "localised_orbitals": [{"eV": -0.07, "spin": "both", "filling": 1.0, "share_on_the_near_atoms": 0.69, "largest_shares": {"As265": 0.2, "N65": 0.17, "N52": 0.11, "N16": 0.07}}], "included_correction_for_periodic_images_eV": 0.0, "near_atoms_angstrom": {"As265": [0.0, 0.0, 0.0], "N16": [-1.55, -0.9, -0.56], "N52": [-0.41, 1.83, -0.13], "N7": [-0.37, -0.19, 1.89], "N31": [2.18, 1.15, 1.11], "Si174": [1.05, 0.65, 2.45], "N65": [0.45, -2.72, -0.23], "Si134": [-1.28, -2.5, 0.01], "Si186": [-1.1, 2.16, -1.69], "Si96": [0.07, 2.82, 1.28], "Si136": [-2.72, -0.29, -1.69], "Si173": [-2.0, -0.05, 2.59], "N39": [-2.98, 0.49, 1.32], "Si185": [3.37, -0.12, 0.95], "Si163": [1.72, -2.88, 1.07], "N14": [-0.31, 1.56, -3.16], "N13": [-2.66, 1.44, -1.89]}}, {"charge": "−1", "net_spin_moment_mu_B": 1, "atoms": [{"atom": "As265", "bonds_angstrom": {"N16": 1.905, "N52": 1.913}, "bond_angles_degrees": [101.4], "iao_charge": 0.66}], "new_bonds_angstrom": {"N16–As265": 1.9, "N52–As265": 1.91}, "largest_move_of_a_host_atom_angstrom": {"within 5 Å": 0.4, "beyond": 0.11}, "hirshfeld_spins": {"As265": 0.55}, "hyperfine_couplings_MHz": [{"atom": "As265", "isotope": "As-75", "isotropic": 27.4, "principal_values": [-229.4, -214.9, 526.7]}, {"atom": "N7", "isotope": "N-14", "isotropic": 20.9, "principal_values": [17.4, 17.6, 27.8]}, {"atom": "N14", "isotope": "N-14", "isotropic": 11.0, "principal_values": [9.1, 9.2, 14.8]}, {"atom": "N52", "isotope": "N-14", "isotropic": 3.7, "principal_values": [2.0, 2.4, 6.8]}], "localised_orbitals": [{"eV": 1.87, "spin": "up", "filling": 1.0, "share_on_the_near_atoms": 0.88, "largest_shares": {"As265": 0.47, "N7": 0.1}}, {"eV": 3.75, "spin": "down", "filling": 0.0, "share_on_the_near_atoms": 0.85, "largest_shares": {"As265": 0.47}}], "included_correction_for_periodic_images_eV": 0.09}, {"charge": "−2", "net_spin_moment_mu_B": 0, "atoms": [{"atom": "As265", "bonds_angstrom": {"N16": 1.905, "N52": 1.952}, "bond_angles_degrees": [103.7], "iao_charge": 0.34}], "new_bonds_angstrom": {"N16–As265": 1.9, "N52–As265": 1.95}, "largest_move_of_a_host_atom_angstrom": {"within 5 Å": 0.49, "beyond": 0.14}, "localised_orbitals": [{"eV": 2.49, "spin": "both", "filling": 1.0, "share_on_the_near_atoms": 0.89, "largest_shares": {"As265": 0.43, "N14": 0.08}}], "included_correction_for_periodic_images_eV": 0.41}], "run_times": ["r²SCAN relaxation in our DFT code, 6 runs (263 to 264 atoms): 37 to 200 s each on 16 vCPUs (AMD EPYC).", "search of the defect's forms with the learned potential PET-MAD, 2 runs (263 atoms): 234 to 255 s each on 16 vCPUs (AMD EPYC, Intel Xeon).", "r²SCAN single point with a search for lower states in our DFT code, 4 runs (263 to 264 atoms): 88 to 193 s each on 16 vCPUs (AMD EPYC).", "r²SCAN rough single points on the proposed forms in our DFT code, 3 runs (263 atoms): 71 to 277 s each on 16 vCPUs (AMD EPYC, Intel Xeon).", "HSE06 relaxation in our DFT code, 4 runs (263 to 264 atoms): 22 to 23 s each on one H200.", "HSE06 single point with a search for lower states in our DFT code, 4 runs (263 to 264 atoms): 27 to 32 s each on one H200.", "HISS single point with a search for lower states in our DFT code, 4 runs (263 to 264 atoms): 44 to 62 s each on one H200.", "TASK single point with a search for lower states in our DFT code, 2 runs (263 atoms): 16 s each on one H200.", "TASK single point with a search for lower states in our DFT code, 2 runs (263 to 264 atoms): 92 to 134 s each on 16 vCPUs (AMD EPYC).", "r²SCAN relaxation in our DFT code, 12 runs (263 atoms): 10 to 25 s each on one H100.", "r²SCAN single point with a search for lower states in our DFT code, 5 runs (263 atoms): 11 to 16 s each on one H100.", "HSE06 relaxation in our DFT code, 5 runs (263 atoms): 14 to 31 s each on one H100.", "HSE06 single point with a search for lower states in our DFT code, 5 runs (263 atoms): 29 to 60 s each on one H100.", "HISS single point with a search for lower states in our DFT code, 5 runs (263 atoms): 43 to 68 s each on one H100.", "TASK single point with a search for lower states in our DFT code, 5 runs (263 atoms): 11 to 22 s each on one H100."]}